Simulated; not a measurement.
{"formula": "K2Na2Eu4Ta2O13", "space_group": "C2/c", "property": "refractive index and optical absorption", "method": {"name": "r²SCAN by independent particles, moved to HSE06's gap, without excitons, local fields, phonons or spin–orbit coupling", "program": "dft", "known_error": "We have no test on magnets, and in our tests on 54 other crystals with direct gaps over 1.2 eV, it missed the refractive index measured below the gap by 3% on average."}, "notes": ["Spin–orbit coupling, which is left out, splits a partly filled f shell, and may change the gap and this spectrum markedly.", "The onsets share the error of HSE06's gap. We have no test on trivalent europium, whose empty 4f level may set the gap, and in our tests on three chalcogenides of divalent europium, whose gaps start from 4f levels, HSE06 was 1 to 1.5 eV narrower than the measured gap.", "The remaining notes are on the crystal's structure and ground state.", "r²SCAN puts Eu's filled 4f levels too high, which narrows the gap of a compound of divalent Eu or closes it, and its volume can be 5% too small. It also binds trivalent Eu too weakly, by about 0.6 eV for each Eu atom beyond its usual error, in our test against measurement.", "Beside the open 4f shell of trivalent Ce, Eu or Yb, the gap in r²SCAN usually opens at the 4f levels, and was 4 to 8 times too narrow in our tests on five oxides.", "r²SCAN can choose the wrong magnetic order, or give one to a crystal that really has none."], "caution": "Some of these results are doubtful; see the notes after them.", "structure": {"cell": {"a": 24.121, "b": 5.66, "c": 11.206, "beta": 116.6}, "sites": [["K", "8f", 0.2496, 0.0487, 0.1329], ["Na", "8f", 0.1586, 0.4652, 0.5236], ["Eu", "8f", 0.0627, 0.4663, 0.6743], ["Eu", "8f", 0.0627, 0.0416, 0.9485], ["Ta", "8f", 0.151, 0.0316, 0.2818], ["O", "4e", 0, 0.7417, 0.25], ["O", "8f", 0.001, 0.2508, 0.4786], ["O", "8f", 0.1021, 0.2298, 0.342], ["O", "8f", 0.1307, 0.1912, 0.6376], ["O", "8f", 0.1321, 0.2736, 0.1418], ["O", "8f", 0.1339, 0.2277, 0.8754], ["O", "8f", 0.2357, 0.0591, 0.3763]], "relaxed_in": "r²SCAN", "starting_structure": "a measured one from the Crystallography Open Database"}, "values": {"refractive_index_at_long_wavelengths": 1.85, "electronic_permittivity": 3.44, "refractive_index_at_589_nm": 1.9, "refractive_index_at_589_nm_by_polarisation": {"at 42° from a": 1.88, "at 15° from c": 1.91, "along b": 1.91}, "birefringence_at_long_wavelengths": 0.026, "birefringence_at_589_nm": 0.035, "abbe_number": 21, "onset_of_direct_absorption_at_1_per_μm_eV": 3.25, "onset_above_band_gap_eV": 0.0, "onset_of_direct_absorption_at_10_per_μm_eV": 3.59, "direct_absorption_at_589_nm_per_μm": 0, "efficiency_of_an_ideal_solar_cell_0.5_μm_thick_by_direct_absorption_percent": 2.5}, "ground_state": {"method": "r²SCAN", "program": "dft", "energy_above_hull_meV_per_atom": 0, "magnetic_order": "ferromagnetic", "kind_of_order_is_decided_in_this_method": false}, "notes_on_the_results": {"notes": ["Every transition is moved up by 2.82 eV, which makes the least direct gap 3.25 eV, as in HSE06. That is also its band gap, to within 0.02 eV.", "The transition across r²SCAN's least direct gap, at Γ, is forbidden or nearly so: its Kane energy 2|p|²/m is under 0.01 eV. No transition at that point up to 3.0 eV higher has a mean Kane energy of 1 eV.", "The polarisations' onsets lie close together: their spread, from where one reaches 1 per μm to where all do, is 0.01 eV.", "Up to 10 eV, the mean ε₂, smoothed by 0.1 eV, has peaks of 1.5 at 3.7 eV and 0.83 at 5.0 eV.", "The shift exceeds the gap that it corrects, so the strength of the absorption near the edge is uncertain. Where that absorption is strong, the index is uncertain too, even at long wavelengths. In a magnet one shift for all transitions is crude, and those within an ion's own shell, which colour many such crystals, are missing. r²SCAN misplaces the f levels of Eu, so the transitions from or to them are unreliable.", "The remaining notes are on the crystal's structure and ground state.", "Its Eu has a moment of about 6 μB, which marks it as trivalent, or nearly so. The real trivalent ion has no moment in its ground state, since its orbital moment, which is left out here, cancels its spin. r²SCAN also puts its one empty majority-spin 4f level at or just above the Fermi level, which closes any real gap or makes it far too narrow.", "The magnetic order is undecided, since the lowest states are too close to rank with confidence."]}, "run_times": {"this_property": ["HSE06 single point with band energies (46 atoms, 15 k-points, bands at 8 k-points, spin-polarised): 2.1 min on 32 vCPUs (AMD EPYC).", "r²SCAN single point with independent-particle optics (46 atoms, 64 k-points, 32-point k-mesh for the optics, 491 bands, k·p interpolation between the k-points, spin-polarised): 3.5 min on 16 vCPUs (AMD EPYC).", "r²SCAN single point with independent-particle optics (46 atoms, 64 k-points, 1 k-point for the optics, 169 empty bands, spin-polarised): 5.5 min on 16 vCPUs (AMD EPYC).", "Together these used 3.5 vCPU-hours."]}}